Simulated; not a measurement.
{"formula": "YAlTeO6", "space_group": "P-31c", "property": "lattice thermal conductivity", "of": {"temperature_K": 600}, "method": {"name": "the phonons' Boltzmann equation with three-phonon, four-phonon and isotope scattering, and wave-like tunnelling between branches, on forces from r²SCAN", "program": "The DFT code, phono3py 4.13 and FourPhonon 1.3, with our own scripts for the force constants", "known_error": "In our test of r²SCAN near 300 K on 44 crystals that are bonded in three dimensions, it lay typically 13% above single crystals' measured values and 50% above polycrystals', and one in ten was off by a factor of 2."}, "notes": ["The crystal is taken as perfectly ordered, and any mixing of its elements on one kind of site, as in a solid solution, would usually lower the conductivity, and greatly if their masses differ widely.", "The conductivity is a mean over directions, for the perfect lattice as it is at 0 K, whether or not that survives to this temperature.", "The force constants were fitted to the forces in 78 randomly displaced supercells, with Born charges found by perturbation theory with r²SCAN.", "The strongest bonds set the cubic forces' share, which says little of a loosely held atom.", "The carriers' medians are weighted by the heat that each mode carries, and that of the free path needn't be the product of the other two. These medians follow whichever modes still carry the heat, so more scattering can raise them.", "Branches are counted from the lowest at each wavevector.", "The phonons' mesh has 405 wavevectors, and a listed mode's share of the heat is that of all its equivalent wavevectors together. The modes nearest Γ also stand for the longer waves that the mesh misses, so their shares, and those of the lowest frequencies, depend on the mesh.", "Tunnelling between branches is in the conductivity, and is left out of the shares of the heat and of the medians.", "Wavevectors q are in the reciprocal axes of the conventional cell.", "The values leave out spin–orbit coupling.", "The remaining notes are on the crystal's structure and ground state.", "The gap in r²SCAN is typically 20 to 30% too narrow, by our tests."], "structure": {"cell": {"a": 5.017, "c": 9.79}, "sites": [["Y", "2b", 0, 0, 0], ["Al", "2c", "1/3", "2/3", 0.25], ["Te", "2d", "2/3", "1/3", 0.25], ["O", "12i", 0.002, 0.3666, 0.1421]], "relaxed_in": "r²SCAN", "starting_structure": "a calculated one from the Alexandria database"}, "values": {"conductivity_W_per_m_K": 5.6, "conductivity_by_axis_W_per_m_K": {"a": 6.0, "b": 6.0, "c": 4.7}, "isotopically_pure_conductivity_W_per_m_K": 5.6, "conductivity_in_100_nm_grains_W_per_m_K": 4.3, "conductivity_by_axis_within_one_100_nm_grain_W_per_m_K": {"a": 4.7, "b": 4.7, "c": 3.6}, "frequency_below_which_heat_is_carried_in_100_nm_grains_cm-1": {"50%": 99, "90%": 271}, "percent_of_heat_by_the_lowest_three_branches_in_100_nm_grains": 56, "lattice_thermal_diffusivity_mm2_per_s": 1.8, "isochoric_heat_capacity_MJ_per_m3_K": 3.16, "heat_carriers": {"median_free_path_nm": 20, "median_speed_km_per_s": 3.5, "median_lifetime_ps": 5.1, "percent_of_heat_capacity_that_carries_half_the_heat": 0.99}, "frequency_below_which_heat_is_carried_cm-1": {"50%": 82, "90%": 224}, "percent_of_heat_by_frequency_cm-1": {"0 to 50": 20, "50 to 100": 40, "100 to 150": 23, "150 to 200": 5, "200 to 250": 3, "250 to 300": 2, "300 to 350": 1, "350 to 400": 1, "over 400": 4}, "percent_of_heat_by_branch": {"1": 20, "2": 20, "3": 24, "4": 9, "5": 8, "6": 3, "7 to 54": 17}, "modes_that_carry_the_most_heat": [{"branch": 3, "at": "q = (1/9, 0, 0)", "equivalent_wavevectors": 6, "frequency_cm-1": 66, "speed_km_per_s": 7.5, "lifetime_ps": 13, "percent_of_heat": 7.9}, {"branch": 1, "at": "q = (1/9, 0, 1/5)", "equivalent_wavevectors": 12, "frequency_cm-1": 41, "speed_km_per_s": 3.7, "lifetime_ps": 25, "percent_of_heat": 5.9}, {"branch": 3, "at": "q = (1/9, 0, 1/5)", "equivalent_wavevectors": 12, "frequency_cm-1": 79, "speed_km_per_s": 7.0, "lifetime_ps": 6.7, "percent_of_heat": 5.7}, {"branch": 3, "at": "q = (0, 0, 1/5)", "equivalent_wavevectors": 2, "frequency_cm-1": 43, "speed_km_per_s": 6.2, "lifetime_ps": 34, "percent_of_heat": 3.9}, {"branch": 2, "at": "q = (1/9, 0, 1/5)", "equivalent_wavevectors": 12, "frequency_cm-1": 44, "speed_km_per_s": 4.5, "lifetime_ps": 11, "percent_of_heat": 3.9}, {"branch": 2, "at": "q = (1/9, 0, 0)", "equivalent_wavevectors": 6, "frequency_cm-1": 41, "speed_km_per_s": 4.7, "lifetime_ps": 11, "percent_of_heat": 2.6}, {"branch": 1, "at": "q = (1/9, 0, 0)", "equivalent_wavevectors": 6, "frequency_cm-1": 29, "speed_km_per_s": 3.3, "lifetime_ps": 18, "percent_of_heat": 2.1}, {"branch": 5, "at": "q = (1/9, 0, 2/5)", "equivalent_wavevectors": 12, "frequency_cm-1": 103, "speed_km_per_s": 5.7, "lifetime_ps": 4.6, "percent_of_heat": 2.1}], "heat_capacity_weighted_anharmonic_linewidth_percent_of_frequency": 2.0, "cubic_forces_at_classical_thermal_displacements_percent_of_harmonic": 17, "four_phonon_percent_of_heat_carrying_phonons_scattering": 5, "tunnelling_percent_of_conductivity": 9}, "ground_state": {"method": "r²SCAN", "program": "dft", "energy_above_hull_meV_per_atom": 0, "magnetic_order": "none"}, "notes_on_the_results": {"notes": ["The conductivity would be 5% higher without four-phonon scattering, and 1% higher in the relaxation-time approximation.", "Our own correction for the longest sound waves, which phono3py's mesh samples poorly, gives 13% of the conductivity.", "The grains' walls are taken to scatter every phonon. The conductivity in grains includes 0.48 W/(m K) of tunnelling, which was calculated again with the walls' scattering added to the modes' widths. The values by axis within one grain include tunnelling.", "Tunnelling isn't calculated again for the mean values without four-phonon scattering and with one isotope of each element, but is held at 0.48 W/(m K).", "By the fitted force constants, the lowest optical mode at Γ is 109 cm⁻¹, moving the atoms mostly perpendicular to c, with 53% of its kinetic energy on Te, 36% on O and 10% on Al; and the lowest mode of the waves that double the cell, at A, is 66 cm⁻¹, moving the atoms mostly perpendicular to c, with 39% of its kinetic energy on Te, 28% on O and 24% on Y. A mode can be low because its atoms are heavy, so these shares needn't show which atom is held most loosely.", "A separate calculation of its harmonic spectrum, by frozen waves, found no imaginary mode at its own wavevectors."]}, "run_times": {"this_property": ["Drawing of randomly displaced supercells: 3 s on 4 vCPUs (AMD EPYC).", "r²SCAN single point, 76 runs: from 7 s (54 atoms, 2×2×2 k-mesh) to 23 s (90 atoms, 2×2×2 k-mesh) on 16 vCPUs (AMD EPYC), summing to 17 min.", "r²SCAN single point, 6 runs (54 atoms, 6 k-points): 15 to 19 s each on 4 vCPUs (AMD EPYC), summing to 1.8 min.", "r²SCAN DFPT permittivity and Born charges with their ground state (18 atoms, 48 k-points, further k-points of its own for the field's response): 13 s on 16 vCPUs (AMD EPYC).", "phono3py and FourPhonon, phonon Boltzmann transport with three-phonon scattering and randomly sampled four-phonon processes, after a fit of force constants to given forces (18 atoms, 405 three-phonon q-points): 3.8 min on 16 vCPUs (AMD EPYC).", "Together these used 5.7 vCPU-hours."]}}